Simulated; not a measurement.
{"formula": "K2TlVO4", "space_group": "Pmmn", "property": "spin–orbit splittings at the band edges", "method": {"name": "r²SCAN with spin–orbit coupling", "program": "dft", "known_error": "In our tests on 11 semiconductors with no atom heavier than tellurium, r²SCAN's split-off energies were typically 5% under the measured ones (in Carrier and Wei, arXiv:cond-mat/0403409), while its gaps are usually too narrow, and its spin splittings have had only one test against measurement (Sakano et al., arXiv:1205.3005)."}, "notes": ["The bands, and so the gap, were made self-consistent with spin–orbit coupling, with no atom moved.", "The crystal has an inversion, which with time reversal keeps every level twofold, so no band's spins are split.", "Coordinates of k are in the reciprocal axes of the conventional cell.", "The remaining notes are on the crystal's structure and ground state.", "In a chromate or an alkali metal's vanadate, the gap in r²SCAN can be too wide, as four were by 15 to 23% in our tests.", "With spin–orbit coupling a gap in r²SCAN is usually too narrow, so it needn't be nearer the real one than the gap without."], "values": {"r²SCAN_gap_without_the_coupling_eV": 3.61, "r²SCAN_gap_with_the_coupling_eV": 3.5, "valence_top_at": "near k = (0.17, 0, 0.5)", "conduction_bottom_at": "zone-boundary point k = (0.5, 0.5, 0)", "valence_spin_splitting_meV": 0, "valence_spin_splitting_coefficient_α_eV_Å": 0, "conduction_spin_splitting_meV": 0, "conduction_spin_splitting_coefficient_α_eV_Å": 0}, "structure": {"origin_choice": 2, "cell": {"a": 5.812, "b": 8.42, "c": 6.011}, "sites": [["K", "4e", 0.25, 0.0115, 0.2307], ["Tl", "2a", 0.25, 0.25, 0.7012], ["V", "2b", 0.25, 0.75, 0.8154], ["O", "4e", 0.25, 0.581, 0.6602], ["O", "4f", 0.5105, 0.25, 0.014]], "relaxed_in": "r²SCAN", "starting_structure": "a calculated one from the Alexandria database"}, "ground_state": {"method": "r²SCAN", "program": "dft", "energy_above_hull_meV_per_atom": 0, "magnetic_order": "none"}, "notes_on_the_results": {"notes": ["Without the coupling, neither edge is a threefold level that lies clear of the other bands, so no split-off energy is given.", "The remaining notes are on the crystal's structure and ground state.", "The crystal's relaxation began in space group Pmn2_1 with 16 atoms in the primitive cell, and ended within 0.03 Å of the higher symmetry of space group Pmmn."]}, "run_times": {"this_property": ["r²SCAN+SOC single point with band energies (16 atoms, 36 k-points, with a search for the band edges over many further k-points): 7 s on 16 vCPUs (AMD EPYC)."]}}